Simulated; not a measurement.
{"formula": "BaIrIn4", "space_group": "Pmma", "property": "orbital make-up of the electronic states", "method": {"name": "r²SCAN, with Löwdin's projections of the states", "program": "our DFT code", "known_error": "In our tests on 61 crystals, our DFT code and VASP agreed within 0.05 eV on a centre and 1 point on a share nine times in ten, but another choice of orbitals often changes a share by 10 to 60% of itself, and typically moves a centre by 0.1 eV, or by 0.3 for an early metal's d and 0.7 for a metal's p."}, "notes": ["Our DFT code projects the states on free atoms' orbitals, made orthogonal by Löwdin's method, and our own script averages over energy, so counts and shares are approximate.", "A shell's centre is the mean energy of the middle 80% of its filled states, over all its element's atoms, and its marks are the means around their 10% and 90% points. Its count includes its share of the bonds, so a formally empty shell has one too.", "Energies are from the Fermi level, and states are counted down to −12 eV, or −17 for Ba 5p, In 5s and In 5p. A shell may have gaps between its marks, so its centre is a mean and needn't be a level. Weight in a distant band can pull a mark far out, and the centre too.", "Densities of states are of both spins, and are converged to about 5%, except beside narrow peaks and in dips. Those at the Fermi level are averaged over about 0.1 eV, so beside a steep edge they take in its tail.", "The rest of the states lies in shells that aren't named, such as most elements' outer s, or in no orbital, as between the atoms. Most metals' empty p shells aren't projected on, so their neighbours' counts and shares take in part of that weight.", "The empty d shell of Ba is projected on for the shares, and not for the counts.", "The d shell of Ba is wide enough to take in part of the neighbours' states, so its weight at the Fermi level can be too high.", "These states are calculated without spin–orbit coupling, which would split Ba 5p, In 5p and Ir 5d."], "structure": {"cell": {"a": 8.701, "b": 4.41, "c": 8.017}, "sites": [["Ba", "2e", 0.25, 0, 0.3947], ["Ir", "2e", 0.25, 0, 0.819], ["In", "2a", 0, 0, 0], ["In", "2f", 0.25, 0.5, 0.056], ["In", "4j", 0.0696, 0.5, 0.7045]], "relaxed_in": "r²SCAN", "starting_structure": "a measured one from the Crystallography Open Database"}, "values": {"filled_shells": {"Ba 5p": {"electrons_per_atom": 5.9, "centre_eV": -13.71, "lower_mark_eV": -14.0, "upper_mark_eV": -13.1}, "Ir 5d": {"electrons_per_atom": 8.2, "centre_eV": -2.45, "lower_mark_eV": -4.2, "upper_mark_eV": -1.0}, "In 5s": {"electrons_per_atom": 1.2, "centre_eV": -5.41, "lower_mark_eV": -8.5, "upper_mark_eV": -2.1}, "In 5p": {"electrons_per_atom": 2.2, "centre_eV": -2.91, "lower_mark_eV": -7.8, "upper_mark_eV": -0.5}}, "states_at_the_fermi_level_per_eV_per_atom": 0.29, "mean_states_per_eV_per_atom_in_ranges_from_the_fermi_level": {"−1.5 to 0 eV": 0.56, "−0.3 to 0 eV": 0.39, "0 to 0.3 eV": 0.22, "0 to 1.5 eV": 0.34}, "shares_at_the_fermi_level_percent": {"In 5p": 57, "Ir 5d": 17, "Ba 5d": 15, "In 5s": 7, "the rest": 5}, "states_at_the_fermi_level_per_eV_per_atom_of_its_element": {"Ba 5d": 0.26, "Ir 5d": 0.29, "In 5s": 0.032, "In 5p": 0.25}}, "ground_state": {"method": "r²SCAN", "program": "our DFT code", "energy_above_hull_meV_per_atom": 2, "magnetic_order": "none"}, "notes_on_the_results": {"notes": ["Within 1.5 eV of the Fermi level the density of states, per eV and atom and averaged over about 0.1 eV, is highest (0.71) at −0.70 eV. Within 1.5 eV of the Fermi level it is lowest (0.19) at +0.25 eV."]}, "run_times": {"this_property": ["Our DFT code, r²SCAN single point with density of states, 2 runs (12 atoms, 160 k-points, 960-point k-mesh for the density of states): 31 to 33 s each on 16 vCPUs (AMD EPYC).", "Of these, the runs added for the analysis of the shells (methods run: r²SCAN) used 8.8 vCPU-minutes.", "Of these, the runs added for the analysis of the Fermi level (methods run: r²SCAN) used 8.3 vCPU-minutes.", "A calculation may also rest on runs that weren't added for it."]}}